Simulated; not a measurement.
{"formula": "RbMgPO4", "space_group": "Pna2_1", "property": "elastic stiffness", "method": {"name": "r²SCAN, from the stresses under small strains with the atoms relaxed, at 0 K", "program": "dft", "known_error": "In our tests of r²SCAN on semiconductors and insulators without moments, the bulk modulus was typically 6% from the measured one (167 crystals), and the shear modulus 4%, mostly too high (57)."}, "notes": ["The remaining notes are on the crystal's structure and ground state.", "The gap in r²SCAN is typically 20 to 30% too narrow, by our tests."], "caution": "Some of these results are doubtful; see the notes after them.", "structure": {"cell": {"a": 8.83, "b": 9.331, "c": 5.402}, "sites": [["Rb", "4a", 0.0032, 0.2172, 0], ["Mg", "4a", 0.1858, 0.5805, 0.0164], ["P", "4a", 0.2031, 0.4156, 0.5168], ["O", "4a", 0.0299, 0.4172, 0.5106], ["O", "4a", 0.235, 0.9417, 0.7533], ["O", "4a", 0.2431, 0.77, 0.1168], ["O", "4a", 0.2383, 0.0348, 0.1903]], "relaxed_in": "r²SCAN", "starting_structure": "a calculated one from the Materials Project"}, "values": {"bulk_modulus_GPa": null, "shear_modulus_GPa": null, "young_modulus_GPa": null, "poisson_ratio": null, "elastically_stable": null, "elastic_constants_GPa": null, "density_g_per_cm3": 3.06}, "ground_state": {"method": "r²SCAN", "program": "dft", "energy_above_hull_meV_per_atom": 0, "magnetic_order": "none"}, "notes_on_the_results": {"notes": ["A strain of about 1% moves atoms by up to 0.71 Å, too far for the stresses to be taken as linear in it, so there are no reliable elastic constants. The crystal is very soft along that motion, or unstable. Atoms of the site O1, counting that element's sites in the structure's order, move furthest, one of them roughly along [01−1], under the strain ε₃ = −1%, ε₆ = +1.5% (x along a and y in the plane of a and b).", "A linear fit to the stresses all the same gives, in GPa, C₁₁ = 48.3, C₁₂ = 21.1, C₁₃ = 10.4, C₂₂ = 64.4, C₂₃ = 3.6, C₃₃ = 10.1, C₄₄ = 17.5, C₅₅ = 16.4, C₆₆ = 4.3 (atoms relaxed under strains of about 1%, x along a and y in the plane of a and b). Hill's mean of those gives a bulk modulus of 15.4 GPa and a shear modulus of 10.7 GPa. These numbers may be far off, and don't count as results."]}, "run_times": {"this_property": ["r²SCAN relaxation in a fixed cell for the elastic constants, 6 runs (28 atoms, 54 k-points): from 22 s (5 steps) to 4.0 min (18 steps) on 16 vCPUs, summing to 8.5 min."]}}